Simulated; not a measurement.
{"formula": "LiBaF3", "space_group": "Pm-3m", "property": "the electronic permittivity and Born charges in a chosen functional, on the same structure", "method": {"name": "the electrons' response, starting from the crystal as relaxed in r²SCAN", "program": "our DFT code", "settings": {"functional": "pbesol"}, "run_in": "PBEsol", "as_run": ["Our DFT code calculated the response to a field by perturbation theory in PBEsol, on the structure from r²SCAN."], "by_quantity": ["birefringence: PBEsol, on the structure from r²SCAN, of the electrons alone, at long wavelengths; in size", "electronic permittivity: PBEsol, on the structure from r²SCAN", "refractive index: PBEsol, on the structure from r²SCAN, of the electrons alone, at long wavelengths"], "in_general": "Perturbation theory in the chosen functional, with no U, gives the electrons' response to a uniform field, with local fields and exchange and correlation. The structure and magnetic order stay the ground state's, so a difference between functionals is the electrons' alone. Against about 20 crystals' measurements, the mean permittivity in PBEsol was typically 10% high, in r²SCAN 4% high and in HSE06 2% off, more at narrow gaps. Our DFT code, or in a repeat VASP, gives the permittivity and the Born charges, and our own scripts impose the crystal's symmetry and the charges' sum rule, and take square roots for the indices."}, "notes": ["Our DFT code calculated the response to a field by perturbation theory in PBEsol, on the structure from r²SCAN."], "values": {"electronic_permittivity_in_PBEsol": 2.67, "refractive_index_in_PBEsol": 1.633, "birefringence_in_PBEsol": 0}, "structure": {"cell": {"a": 3.982}, "sites": [["Li", "1a", 0, 0, 0], ["Ba", "1b", 0.5, 0.5, 0.5], ["F", "3d", 0.5, 0, 0]], "relaxed_in": "r²SCAN", "starting_structure": "a calculated one from the Materials Project"}, "notes_on_the_results": {"notes": ["Electronic permittivity ε∞, with the ions held: 2.67. Well below the gap and above the vibrations, the mean gives a refractive index of 1.633.", "Born charges in e, as means over directions: Li +1.05, Ba +2.77, F −1.27 (principal values −1.39, −1.39 and −1.04)."]}, "run_times": {"this_calculation": ["Our DFT code, PBEsol single point (5 atoms, 128 k-points): 3 s on 4 vCPUs (AMD EPYC).", "Our DFT code, PBEsol DFPT permittivity and Born charges with their ground state (5 atoms, 128 k-points, 128-point k-mesh for the density and further k-points of its own for the field's response): 3 s on 4 vCPUs (AMD EPYC).", "Together these used 24 vCPU-seconds."]}}